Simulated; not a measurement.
{"title": "On fluorinated bixbyite In₂O₃(111), with 3.4 F per nm², one In atom takes 1 N₂H₄", "sort": "ligand addition", "process": "A model of a step in thermal atomic layer etching. Materials and reagents are varied systematically, so this pair needn't be a known or workable etch.", "surface": "fluorinated bixbyite In₂O₃(111), with 3.4 F per nm². The reacting atom is one of the top In atoms, chosen for its bonds to F. It starts with 3 O and 3 F as neighbours, of which no F is terminal.", "notation": "Each energy is that of its equation's right side less the left, so it's negative where energy is released. What isn't in square brackets is a gas.", "series": [{"series": "On fluorides and fluorinated surfaces, a metal atom takes 1 N₂H₄", "what_changes": "the surface", "here": "fluorinated bixbyite In₂O₃(111), with 3.4 F per nm²"}, {"series": "On fluorinated bixbyite In₂O₃(111), with 3.4 F per nm², one In atom takes 1 of a neutral base", "what_changes": "the ligand", "here": "N₂H₄"}, {"series": "On fluorinated bixbyite In₂O₃(111), with 3.4 F per nm², one In atom takes one N₂H₄ after another", "what_changes": "their number", "here": 1}], "method": {"slab": "The slab was cut from the bulk crystal, with 3 trilayers, of which the lowest is held. Some of the top layer's O were each exchanged for two F, at places that were sought with the learned potential PET-MAD and ranked in r²SCAN+rVV10. Its back has the same ending, which is held too. For this record DFT relaxed all but the 43 held atoms of the slab's 126 (In₄₈O₆₆F₁₂), in a periodic cell of 14.32 by 14.32 Å at 120° (1.78 nm²) that is 27.5 Å high.", "dft": "Plane-wave PAW DFT in our DFT code, with a cutoff of 570 eV (around which the plane waves fade out), a 2×2 mesh of k-points shifted from Γ by 0.5 and 0.5 of a step, Gaussian smearing of 0.02 eV and a dipole correction. Each gas is one molecule in a box, at the same cutoff. Structures were converged on r²SCAN+rVV10's own forces, to 0.03 eV/Å unless a doubt says otherwise, by our optimiser, in which a learned potential only chooses the next point. Each energy is then a single point with a search for lower electronic states, magnetic ones included. The values in HSE06-D3(BJ), rev-vdW-DF2, RPBE and ωB97M-V are such single points on r²SCAN+rVV10's structures, and not those methods' own minima or saddles. RPBE has no dispersion term, so can put a state that dispersion binds, as it does a large adsorbed molecule, far too high.", "search": "Each changed surface was searched with the potential PET-MAD-S 1.6, learned from r²SCAN without spin, with D3(BJ) added, in 144 to 576 relaxations from random starts, short hot dynamics, ligands placed anew and hops of anions. Only forms in which every ligand is whole and bonded to the reacting atom, and no other metal atom has moved by over 1.6 Å, were counted. Those counts include a deeper search, from new starts and with more moves of anions, for the surface without its In atom and 3 F. The vacancy was also searched without the limit on moves, which gained 0.1 eV at most. Molecules' shapes and spins were searched with the learned potential OrbMol-v2. DFT relaxed the lowest one or few of each, and its own lowest is given. A lower form may exist."}, "known_errors": ["This sort of step hasn't been checked against measurements on surfaces.", "A search with twice the effort and another seed led DFT to a form of one of the changed surfaces over 0.1 eV lower in 11 of 46 repeated cases (by up to 1.33 eV). Those repeats were made without any deeper search. On halides, slabs with 1.5 to 2.1 times the atoms changed 12 cases' energies by 0.076 eV on average (2.1% of their mean size), and by at most 0.22. VASP, on the same structures and where it found the same total moments, changed 26 cases' energies by 0.035 eV on average (1.3% of their mean size), and by at most 0.18. A finer k-mesh changed 24 cases' energies by 0.007 eV on average (0.2% of their mean size), and by at most 0.08.", "With two or more ligands on the atom, one search alone can miss a far lower form. ", "Molecules and crystals passed our check of the changes between like cases, against measured or tabulated enthalpies, which include the vibrations that these energies lack. r²SCAN+rVV10's mean errors, with their shares of the enthalpies' mean size, were 0.17 eV (5%) for 19 sublimations of halides, 0.10 eV (9%) for 13 gaseous dimers and adducts, 0.31 eV (33%) for 9 gas reactions that each exchange two to four F for Cl (half of it from InF₃ alone) and 0.33 eV (35%) for 4 reactions that form gaseous acetylacetonates. In the first two groups its values mostly lie above the enthalpies. On r²SCAN+rVV10's structures the four shares were 4, 8, 50 and 52% in HSE06-D3(BJ); 11, 10, 39 and 46% in rev-vdW-DF2; 43, 42, 41 and 53% in RPBE; 4, 5, 35 and 24% in ωB97M-V.", "Energies are electronic ones, extrapolated to no smearing, with no zero-point, thermal or entropy terms and no spin–orbit coupling. They hold for this slab and coverage, and the slab's size wasn't varied for this case.", "These are differences between minima. No barrier was calculated, nor any decomposition of the ligands, and each gas is the one written molecule, though some would condense or form larger ones."], "values": [{"quantity": "energy to take up the last ligand", "definition": "[the starting surface] + N₂H₄ → [the surface with 1 N₂H₄ on its In atom]", "eV": {"r²SCAN+rVV10": -1.0, "HSE06-D3(BJ)": -0.89, "rev-vdW-DF2": -0.83, "RPBE": -0.15, "ωB97M-V": -0.94}, "agreement": "The 4 methods with dispersion agree on the sign, and span 0.17 eV, or 17% of r²SCAN+rVV10's value. RPBE, without dispersion, has the same sign as r²SCAN+rVV10."}, {"quantity": "energy for the atom to leave with its ligands", "definition": "[the surface with 1 N₂H₄ on its In atom] → [the surface without its In atom and 3 F] + InF₃(N₂H₄)", "eV": {"r²SCAN+rVV10": 6.02, "HSE06-D3(BJ)": 5.53, "rev-vdW-DF2": 4.92, "RPBE": 2.87, "ωB97M-V": 6.05}, "agreement": "The 4 methods with dispersion agree on the sign, and span 1.13 eV, or 19% of r²SCAN+rVV10's value. RPBE, without dispersion, has the same sign as r²SCAN+rVV10."}, {"quantity": "energy for the atom to leave as its plain halide", "definition": "[the starting surface] → [the surface without its In atom and 3 F] + InF₃", "eV": {"r²SCAN+rVV10": 6.65, "HSE06-D3(BJ)": 6.17, "rev-vdW-DF2": 5.54, "RPBE": 3.88, "ωB97M-V": 6.68}, "agreement": "The 4 methods with dispersion agree on the sign, and span 1.14 eV, or 17% of r²SCAN+rVV10's value. RPBE, without dispersion, has the same sign as r²SCAN+rVV10."}, {"quantity": "energy of the whole removal from this site", "definition": "[the starting surface] + N₂H₄ → [the surface without its In atom and 3 F] + InF₃(N₂H₄)", "eV": {"r²SCAN+rVV10": 5.02, "HSE06-D3(BJ)": 4.64, "rev-vdW-DF2": 4.09, "RPBE": 2.72, "ωB97M-V": 5.11}, "agreement": "The 4 methods with dispersion agree on the sign, and span 1.02 eV, or 20% of r²SCAN+rVV10's value. RPBE, without dispersion, has the same sign as r²SCAN+rVV10."}], "notes": ["In the search for the surface with 1 N₂H₄ on its In atom, the learned potential met a form 0.35 eV below its own lowest, in which a ligand was no longer bonded to the reacting atom, and which DFT didn't calculate. That form was passed over, so the state may be metastable."], "states": {"about": "All of these are r²SCAN+rVV10's, unless a key names another method. An atom's number is its place in the cell, and a bonded neighbour is any atom within about 1.3 times the sum of the covalent radii. A slab's gap and edges are those of the whole thin slab at its k-points, surface states and underside included, so they aren't the material's own. Those points omit Γ, so they can overstate even the slab's gap, and serve only to compare states. Where a molecule has no bound empty level, its LUMO is a state of its box. The dipole is the whole cell's, and is positive where its positive end is on top. Numbers differ from state to state. Positions are those of the reacting atom, its ligands and their bonded neighbours, or of the atoms around a vacancy, with the vacuum along +z.", "each": [{"state": "the starting surface", "formula": "In₄₈O₆₆F₁₂", "bonded_neighbours_Å": {"In102": "O85 2.11, O86 2.11, O84 2.11, F122 2.22, F123 2.22, F121 2.22"}, "bonds_that_tie_it_to_the_surface_Å": {"In102": [2.11, 2.11, 2.11, 2.22, 2.22, 2.22]}, "bader_charges_e": {"In102": 2.03}, "gap_eV": {"r²SCAN+rVV10": 1.99, "HSE06-D3(BJ)": 2.96}, "band_edges_from_the_vacuum_eV": {"r²SCAN+rVV10": {"highest_filled": -7.25, "lowest_empty": -5.26}, "HSE06-D3(BJ)": {"highest_filled": -7.94, "lowest_empty": -4.98}}, "dipole_e_Å": 0.04, "positions_Å": "O84 15.99 0.97 12.30; O85 14.33 -1.93 12.30; O86 12.65 0.96 12.30; In102 14.32 0.00 13.16; F121 14.38 1.89 14.32; F122 12.66 -0.89 14.32; F123 15.92 -0.99 14.32"}, {"state": "the surface with 1 N₂H₄ on its In atom", "formula": "In₄₈N₂H₄O₆₆F₁₂", "other_starts_relaxed_by_dft_lie_higher_by_eV": [0.03, 0.06], "bonded_neighbours_Å": {"In102": "O84 2.12, O86 2.12, O85 2.12, N127 2.28, F121 2.46, F123 2.46, F122 2.47"}, "bonds_that_tie_it_to_the_surface_Å": {"In102": [2.12, 2.12, 2.12, 2.46, 2.46, 2.47]}, "ligands'_bonds_to_metal_atoms_Å": ["N₂H₄: N127–In102 2.28"], "rise_from_its_starting_place_Å": 0.21, "bader_charges_e": {"In102": 1.94, "N127": -0.73, "sum over the ligands": 0.2}, "gap_eV": {"r²SCAN+rVV10": 1.92, "HSE06-D3(BJ)": 2.94}, "band_edges_from_the_vacuum_eV": {"r²SCAN+rVV10": {"highest_filled": -6.86, "lowest_empty": -4.94}, "HSE06-D3(BJ)": {"highest_filled": -7.61, "lowest_empty": -4.67}}, "dipole_e_Å": 0.35, "positions_Å": "O84 15.94 0.95 12.39; O85 14.33 -1.88 12.39; O86 12.69 0.93 12.39; In102 14.33 0.01 13.37; F121 14.33 2.25 14.37; F122 12.36 -1.11 14.38; F123 16.26 -1.14 14.37; N127 14.27 -0.03 15.65; N128 15.32 0.56 16.47; H129 14.19 -1.00 15.94; H130 13.40 0.40 15.94; H131 15.32 1.55 16.23; H132 16.19 0.18 16.10"}, {"state": "N₂H₄", "formula": "N₂H₄", "other_starts_relaxed_by_dft_lie_higher_by_eV": [0.12], "bader_charges_e": {"N1": -0.69}}, {"state": "the surface without its In atom and 3 F", "formula": "In₄₇O₆₆F₉", "other_starts_relaxed_by_dft_lie_higher_by_eV": [0.38, 0.4, 0.47], "bonded_neighbours_Å": {"O86": "In110 2.06, In61 2.08, In100 2.13", "O85": "In109 2.06, In59 2.08, In101 2.13", "O84": "In108 2.06, In60 2.08, In99 2.13", "F120": "In110 2.12, In101 2.21", "F121": "In109 2.12, In99 2.21", "In110": "O86 2.06, O92 2.15, O89 2.15, O117 2.16, F120 2.12", "In109": "O85 2.06, O91 2.15, O88 2.15, O119 2.16, F121 2.12", "In108": "O84 2.06, O90 2.15, O87 2.15, O118 2.16, F122 2.12"}, "gap_eV": {"r²SCAN+rVV10": 1.71, "HSE06-D3(BJ)": 2.71}, "dipole_e_Å": 0.43, "positions_Å": "O84 16.06 0.93 12.23; O85 14.26 -1.97 12.23; O86 12.65 1.04 12.23; In108 16.14 2.71 13.27; In109 15.75 -2.93 13.27; In110 11.07 0.22 13.27; F120 12.13 -1.15 14.48; F121 16.41 -1.32 14.48"}, {"state": "InF₃(N₂H₄)", "formula": "InN₂H₄F₃", "other_starts_relaxed_by_dft_lie_higher_by_eV": [0.04], "bonded_neighbours_Å": {"In1": "F2 1.94, F4 1.95, F3 1.97, N5 2.27"}, "bader_charges_e": {"In1": 2.03, "F2": -0.72, "F3": -0.74, "F4": -0.73, "N5": -0.77}, "homo_lumo_gap_eV": {"r²SCAN+rVV10": 5.12, "HSE06-D3(BJ)": 6.24}, "positions_Å": "In1 7.81 7.79 8.94; F2 8.25 7.01 10.67; F3 8.24 9.67 8.59; F4 6.29 7.07 7.95; N5 9.39 7.15 7.45; N6 10.35 8.21 7.30; H7 9.89 6.31 7.73; H8 8.88 6.94 6.59; H9 10.69 8.23 6.34; H10 9.85 9.08 7.48"}, {"state": "InF₃", "formula": "InF₃", "bonded_neighbours_Å": {"In1": "F4 1.92, F3 1.92, F2 1.92"}, "bader_charges_e": {"In1": 2.05, "F4": -0.68}}]}, "run_times": ["r²SCAN+rVV10 relaxation in our DFT code, with the learned potential PET-MAD choosing the steps, 12 runs (122 to 132 atoms): 87 to 351 s each on 16 vCPUs (AMD EPYC, Intel Xeon).", "r²SCAN+rVV10 single point in our DFT code, with a search for lower electronic states, 12 runs (122 to 132 atoms): 194 to 527 s each on 16 vCPUs (AMD EPYC, AMD EPYC 9755, Intel Xeon).", "search for low forms with the learned potential PET-MAD and D3(BJ), 5 runs (122 to 132 atoms): 1,137 to 3,901 s each on 16 vCPUs (AMD EPYC, Intel Xeon).", "search for low forms with the learned potential PET-MAD and D3(BJ) (126 atoms): 1,986 s on 32 vCPUs (AMD EPYC).", "rev-vdW-DF2 single point in our DFT code, with a search for lower electronic states, 4 runs (122 to 132 atoms): 163 to 396 s each on 16 vCPUs (AMD EPYC, AMD EPYC 9755).", "RPBE single point in our DFT code, with a search for lower electronic states, 4 runs (122 to 132 atoms): 143 to 286 s each on 16 vCPUs (AMD EPYC).", "HSE06-D3(BJ) single point in our DFT code, with a search for lower electronic states, 2 runs (122 to 126 atoms): 30 to 31 s each on one H200.", "ωB97M-V single point in our DFT code, with a search for lower electronic states, 2 runs (122 to 126 atoms): 99 to 112 s each on one H200.", "HSE06-D3(BJ) single point in our DFT code, with a search for lower electronic states (132 atoms): 1,645 s on 32 vCPUs (Intel Xeon).", "ωB97M-V single point in our DFT code, with a search for lower electronic states (132 atoms): 5,146 s on 32 vCPUs (AMD EPYC 9755).", "search for a molecule's low forms with the learned potential OrbMol-v2, 3 runs (4 to 10 atoms): 19 to 20 s each on 8 vCPUs (AMD EPYC).", "r²SCAN+rVV10 relaxation of a molecule in our DFT code, with the learned potential OrbMol-v2 choosing the steps, 5 runs (4 to 10 atoms): 20 to 67 s each on 16 vCPUs (AMD EPYC, Intel Xeon).", "r²SCAN+rVV10 single point of a molecule in our DFT code, with a search for lower electronic states, 5 runs (4 to 10 atoms): 27 to 87 s each on 8 vCPUs (AMD EPYC, AMD EPYC 9755).", "rev-vdW-DF2 single point of a molecule in our DFT code, with a search for lower electronic states, 3 runs (4 to 10 atoms): 21 to 68 s each on 8 vCPUs (AMD EPYC, AMD EPYC 9755).", "RPBE single point of a molecule in our DFT code, with a search for lower electronic states, 3 runs (4 to 10 atoms): 11 to 24 s each on 8 vCPUs (AMD EPYC, AMD EPYC 9755).", "HSE06-D3(BJ) single point of a molecule in our DFT code, with a search for lower electronic states, 2 runs (4 to 6 atoms): 21 to 23 s each on 8 vCPUs (AMD EPYC).", "ωB97M-V single point of a molecule in our DFT code, with a search for lower electronic states, 2 runs (4 to 6 atoms): 58 to 74 s each on 8 vCPUs (AMD EPYC).", "HSE06-D3(BJ) single point in our DFT code, with a search for lower electronic states (122 atoms): 34 s on one H100.", "ωB97M-V single point in our DFT code, with a search for lower electronic states (122 atoms): 114 s on one H100.", "HSE06-D3(BJ) single point of a molecule in our DFT code, with a search for lower electronic states (10 atoms): 44 s on 16 vCPUs (Intel Xeon 6975P-C).", "ωB97M-V single point of a molecule in our DFT code, with a search for lower electronic states (10 atoms): 171 s on 16 vCPUs (AMD EPYC 9755)."]}